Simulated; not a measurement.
{"material": "amorphous SiO₂/largely crystalline HfO₂ with an oxide layer of 75% Ag and 25% B", "family": "dipole layers between amorphous silica and largely crystalline hafnia", "design": {"dopant": "B", "codopant": "Ag", "share": 75}, "added_cations_1e14_per_cm2": {"Ag": 5.44, "B": 1.81}, "method": "Learned potentials made this structure. NEP89 quenched the two films, and PET-MAD relaxed them, and then, with every mass set to 25 u, melted the middle of the stack at 5000 K, held it at 3200 K for 4.5 ps, cooled it to 1400 K in 9 ps and then to 100 K, and relaxed it. r²SCAN at 500 eV (PAW, Γ point, dipole correction) then relaxed it for up to 12 steps, towards 0.12 eV/Å. Atoms tagged 0 stayed where the potentials put them, and those tagged 2 moved as one body. The undoped stacks' and crystalline oxides' values were calculated beforehand in the DFT code, with the same PAW files. A threshold shift is the vacuum step of a blank, which is the same stack with a layer of HfO₂, less this stack's.", "check_against_measurements": "This method missed its check: for six elements, differences between mean shifts were 0.32 V off, where 0.25 was allowed and predicting no change gives 0.44. That supports a large change's direction, and not its size. The other quantities are unchecked. No measured shift was compared for Ag. No measured shift was compared for B.", "limits": "There is no silicon channel, gate metal or fixed charge, and the layer was put at the interface by hand. The potentials have no explicit long-range electrostatics. PET-MAD's energies favour large dipoles more than r²SCAN's do, so it probably exaggerates differences between layers. The slab's free faces can set its gap. The melt's height is fixed by an assumed volume for each oxide, which the added thickness mostly repeats.", "note": "This is one small glass. Its step scatters from glass to glass by 0.6 to 1.2 V, depending on the layer, so only the mean of many is a prediction. A state's shares are as the DFT code divides it among the atoms, and another division would give other shares.", "zero_of_the_shifts": "The blank only adds HfO₂ to HfO₂, which should shift nothing, yet its vacuum step lies 0.26 ± 0.05 V from that of the stack with no layer, for an unknown cause. So the zero of these shifts is unsure by about that much, and those from the blank were mostly more negative than the measured ones.", "threshold_shift_of_all_cells_V": {"mean": -0.777, "standard_error": 0.094, "cells": 124, "mean_from_the_stack_with_no_layer": -0.51}, "r2SCAN": {"vacuum_step_hafnia_less_silica_eV": -0.18, "slab_gap_eV": 2.875, "highest_filled_state_shares": {"Si": 0.0, "O": 0.38, "Hf": 0.04, "Ag": 0.59, "B": 0.0}, "lowest_empty_state_shares": {"Si": 0.05, "O": 0.48, "Hf": 0.05, "Ag": 0.41, "B": 0.02}, "threshold_shift_V": -1.364, "largest_force_left_eV_per_angstrom": 0.368, "dopants": {"Ag": {"effective_coordination_number": 2.5, "oxygen_bond_angstrom": 2.213, "share_of_its_oxygens_on_Si": 0.25, "share_of_its_oxygens_on_Hf": 0.81}, "B": {"effective_coordination_number": 2.49, "oxygen_bond_angstrom": 1.314, "share_of_its_oxygens_on_Si": 0.0, "share_of_its_oxygens_on_Hf": 0.8}}, "Si_O_Si_bridges": 47, "oxygens_on_one_Si": 3, "O_O_bonds": 0}, "structure_from_the_learned_potentials": {"cell_angstrom": [10.5, 10.5, 28.0], "elements": "Si O Si Si Si O O O O Si O O Si O O O O O Si O O Si O O Si Si O Si O Si O O O O Si O O Si O Si O O O Si Si O Si Si Si O Si O O O Si O O O O O O O O Si O O O O O Si O O Hf O Hf O O O O O O Hf O O O Hf Hf O Hf O O Hf Hf Hf O O Hf O Hf O O Hf Hf Hf O Hf O O O Hf O O Hf Hf Hf O O O O O O Hf O O Hf O O O O O O O O O O Hf O O Hf Hf O O O O Ag B Ag Ag O O O O O Ag O Ag B Ag", "tags": "00001001110001000001110011011001110110111000011011000011100110111100100022121212221221212222211121112112212222112212212112211122222111111211111111111111111111", "positions_angstrom": [[8.664, 9.329, 6.048], [10.185, 8.838, 5.987], [7.684, 6.596, 5.901], [7.259, 2.282, 8.327], [7.861, 8.789, 11.408], [2.057, 10.131, 5.969], [5.978, 1.662, 7.533], [2.536, 5.587, 11.092], [3.952, 7.578, 11.778], [2.814, 2.385, 8.875], [9.453, 3.037, 5.054], [3.985, 9.291, 7.444], [4.941, 5.082, 6.074], [10.195, 0.026, 9.358], [10.035, 4.465, 7.303], [1.264, 8.725, 8.033], [8.048, 9.364, 7.568], [1.68, 3.224, 8.1], [7.469, 8.053, 8.368], [3.973, 0.192, 11.834], [3.511, 7.296, 9.191], [2.521, 0.595, 11.27], [6.226, 5.941, 5.558], [8.746, 0.332, 5.438], [5.207, 4.434, 9.028], [3.759, 6.484, 10.562], [8.416, 2.32, 7.212], [9.146, 0.798, 10.334], [4.159, 3.236, 9.103], [5.539, 1.998, 5.988], [4.389, 0.881, 5.717], [0.045, 6.016, 11.977], [0.182, 8.111, 10.394], [7.879, 1.471, 9.561], [3.386, 0.126, 6.758], [2.435, 1.935, 10.363], [0.444, 4.839, 9.738], [2.026, 5.938, 5.922], [8.479, 10.278, 11.366], [4.758, 9.143, 11.839], [6.718, 3.711, 9.04], [6.88, 1.986, 5.065], [7.811, 8.13, 5.3], [4.512, 8.522, 8.746], [0.859, 4.606, 8.217], [9.836, 1.97, 11.206], [0.398, 2.226, 12.437], [1.22, 8.806, 6.411], [1.028, 4.996, 11.238], [5.03, 5.453, 10.292], [9.922, 4.499, 5.674], [8.8, 5.603, 5.279], [1.813, 5.718, 7.523], [5.887, 7.891, 8.227], [10.491, 7.634, 11.952], [1.09, 3.641, 12.078], [6.398, 8.896, 12.05], [4.932, 5.23, 7.678], [3.539, 5.602, 5.456], [2.042, 9.869, 10.325], [1.471, 0.988, 12.462], [0.9, 5.006, 5.158], [4.863, 9.282, 10.115], [0.79, 9.298, 9.481], [7.871, 8.116, 9.923], [8.924, 7.97, 12.344], [4.967, 3.49, 5.764], [1.839, 7.519, 5.669], [1.158, 8.179, 12.911], [8.409, 1.913, 5.641], [7.998, 6.759, 7.516], [3.024, 1.074, 8.002], [6.242, 5.226, 21.42], [7.353, 3.476, 21.129], [4.905, 10.372, 18.753], [10.075, 10.473, 20.932], [4.45, 9.125, 13.565], [7.684, 1.727, 22.943], [6.046, 1.899, 19.239], [4.875, 1.723, 22.895], [10.074, 3.469, 20.928], [3.577, 10.473, 22.518], [0.998, 5.234, 19.259], [2.105, 10.472, 21.126], [7.355, 10.478, 21.13], [5.174, 8.266, 15.45], [0.99, 1.723, 21.409], [5.814, 5.089, 19.192], [0.992, 8.723, 21.411], [2.433, 8.724, 22.941], [2.432, 1.726, 22.935], [8.829, 3.473, 22.516], [0.992, 5.222, 21.41], [10.313, 3.482, 18.661], [0.931, 10.194, 17.076], [2.836, 4.225, 18.267], [6.242, 8.727, 21.418], [0.491, 7.055, 16.786], [7.572, 10.224, 16.348], [7.146, 8.725, 15.14], [4.826, 10.476, 20.936], [1.845, 8.42, 17.46], [0.479, 5.434, 15.667], [8.829, 10.475, 22.518], [7.686, 5.224, 22.946], [2.84, 7.425, 13.836], [10.127, 1.724, 22.888], [4.876, 5.225, 22.894], [2.104, 6.973, 21.128], [6.239, 1.726, 21.419], [10.212, 2.319, 13.887], [7.214, 3.472, 13.331], [3.578, 6.972, 22.52], [3.575, 3.473, 22.519], [10.286, 0.048, 18.733], [10.072, 6.972, 20.928], [4.876, 8.723, 22.891], [2.99, 8.316, 15.657], [2.432, 5.223, 22.94], [8.679, 9.754, 17.882], [8.74, 4.777, 18.754], [8.832, 6.974, 22.519], [7.686, 8.73, 22.945], [4.687, 2.67, 14.78], [4.194, 3.031, 19.016], [0.356, 3.803, 16.758], [4.824, 6.974, 20.935], [10.127, 5.221, 22.885], [4.824, 3.473, 20.936], [2.104, 3.475, 21.123], [10.128, 8.718, 22.887], [0.762, 1.76, 19.295], [0.804, 8.856, 19.244], [6.009, 8.668, 19.338], [5.585, 7.105, 16.975], [7.286, 3.557, 18.283], [8.036, 1.254, 15.278], [7.354, 6.977, 21.135], [8.458, 3.2, 14.769], [4.882, 7.028, 18.762], [3.655, 8.881, 18.351], [7.495, 3.808, 16.372], [8.795, 2.156, 18.358], [1.961, 5.784, 14.433], [5.922, 5.056, 13.889], [4.946, 2.976, 15.952], [5.345, 0.753, 13.899], [9.343, 7.016, 18.699], [5.635, 10.238, 16.824], [5.145, 3.228, 17.186], [9.347, 5.113, 14.657], [3.49, 1.281, 18.744], [4.708, 6.674, 14.341], [7.203, 3.566, 11.27], [2.822, 6.571, 18.377], [0.423, 0.944, 15.453], [2.214, 5.368, 18.628], [8.131, 6.861, 14.722]]}, "structure_after_r2SCAN": {"cell_angstrom": [10.5, 10.5, 28.0], "elements": "Si O Si Si Si O O O O Si O O Si O O O O O Si O O Si O O Si Si O Si O Si O O O O Si O O Si O Si O O O Si Si O Si Si Si O Si O O O Si O O O O O O O O Si O O O O O Si O O Hf O Hf O O O O O O Hf O O O Hf Hf O Hf O O Hf Hf Hf O O Hf O Hf O O Hf Hf Hf O Hf O O O Hf O O Hf Hf Hf O O O O O O Hf O O Hf O O O O O O O O O O Hf O O Hf Hf O O O O Ag B Ag Ag O O O O O Ag O Ag B Ag", "tags": "00001001110001000001110011011001110110111000011011000011100110111100100022121212221221212222211121112112212222112212212112211122222111111211111111111111111111", "positions_angstrom": [[8.664, 9.329, 6.048], [10.185, 8.838, 5.987], [7.684, 6.596, 5.901], [7.259, 2.282, 8.327], [7.822, 8.758, 11.42], [2.057, 10.131, 5.969], [5.978, 1.662, 7.533], [2.511, 5.574, 11.04], [3.924, 7.56, 11.728], [2.818, 2.386, 8.87], [9.453, 3.037, 5.054], [3.985, 9.291, 7.444], [4.941, 5.082, 6.074], [10.152, -0.023, 9.354], [10.035, 4.465, 7.303], [1.264, 8.725, 8.033], [8.048, 9.364, 7.568], [1.68, 3.224, 8.1], [7.469, 8.053, 8.368], [3.95, 0.156, 11.82], [3.509, 7.289, 9.155], [2.516, 0.567, 11.234], [6.226, 5.941, 5.558], [8.746, 0.332, 5.438], [5.213, 4.428, 9.024], [3.74, 6.472, 10.526], [8.416, 2.32, 7.212], [9.114, 0.761, 10.338], [4.168, 3.227, 9.085], [5.539, 1.998, 5.988], [4.389, 0.881, 5.717], [0.003, 5.972, 11.951], [0.175, 8.061, 10.372], [7.867, 1.453, 9.548], [3.386, 0.126, 6.758], [2.448, 1.918, 10.349], [0.416, 4.826, 9.725], [2.026, 5.938, 5.922], [8.422, 10.256, 11.363], [4.73, 9.117, 11.838], [6.724, 3.714, 9.018], [6.88, 1.986, 5.065], [7.811, 8.13, 5.3], [4.512, 8.522, 8.746], [0.859, 4.606, 8.217], [9.842, 1.923, 11.186], [0.404, 2.192, 12.411], [1.22, 8.806, 6.411], [1.011, 4.97, 11.225], [5.02, 5.447, 10.277], [9.922, 4.499, 5.674], [8.8, 5.603, 5.279], [1.813, 5.718, 7.523], [5.887, 7.891, 8.227], [10.461, 7.592, 11.934], [1.101, 3.6, 12.031], [6.354, 8.822, 12.051], [4.932, 5.23, 7.678], [3.539, 5.602, 5.456], [2.022, 9.85, 10.295], [1.481, 0.954, 12.435], [0.9, 5.006, 5.158], [4.853, 9.285, 10.107], [0.762, 9.268, 9.481], [7.859, 8.1, 9.921], [8.904, 7.941, 12.325], [4.967, 3.49, 5.764], [1.839, 7.519, 5.669], [1.133, 8.127, 12.884], [8.409, 1.913, 5.641], [7.998, 6.759, 7.516], [3.024, 1.074, 8.002], [6.196, 4.95, 21.275], [7.308, 3.2, 20.984], [4.865, 10.125, 18.624], [10.029, 10.197, 20.787], [4.334, 9.044, 13.548], [7.639, 1.45, 22.798], [5.993, 1.631, 19.088], [4.83, 1.447, 22.75], [10.028, 3.192, 20.783], [3.532, 10.197, 22.373], [0.972, 4.949, 19.108], [2.06, 10.196, 20.981], [7.31, 10.202, 20.985], [5.182, 8.078, 15.388], [0.945, 1.447, 21.264], [5.746, 4.802, 19.044], [0.946, 8.447, 21.266], [2.388, 8.448, 22.796], [2.387, 1.45, 22.79], [8.784, 3.197, 22.371], [0.946, 4.946, 21.265], [10.254, 3.209, 18.528], [0.912, 9.94, 16.953], [2.8, 3.962, 18.066], [6.197, 8.451, 21.273], [0.49, 6.774, 16.637], [7.572, 10.042, 16.236], [7.147, 8.535, 15.033], [4.78, 10.2, 20.79], [1.808, 8.161, 17.356], [0.485, 5.17, 15.516], [8.784, 10.199, 22.373], [7.641, 4.948, 22.801], [2.812, 7.28, 13.761], [10.082, 1.448, 22.743], [4.831, 4.948, 22.749], [2.058, 6.697, 20.983], [6.194, 1.45, 21.274], [10.242, 2.286, 13.857], [7.1, 3.265, 13.339], [3.533, 6.696, 22.375], [3.53, 3.197, 22.374], [10.252, -0.218, 18.599], [10.027, 6.696, 20.783], [4.83, 8.447, 22.746], [2.987, 8.12, 15.58], [2.387, 4.947, 22.795], [8.652, 9.476, 17.74], [8.698, 4.502, 18.689], [8.786, 6.697, 22.374], [7.64, 8.453, 22.8], [3.969, 2.644, 14.755], [4.149, 2.788, 18.874], [0.281, 3.527, 16.603], [4.779, 6.697, 20.79], [10.082, 4.945, 22.74], [4.779, 3.197, 20.791], [2.059, 3.199, 20.978], [10.082, 8.442, 22.742], [0.718, 1.497, 19.147], [0.764, 8.584, 19.106], [5.967, 8.408, 19.19], [5.556, 6.845, 16.843], [7.239, 3.314, 18.176], [8.197, 1.074, 15.266], [7.308, 6.701, 20.99], [8.416, 3.026, 14.727], [4.837, 6.777, 18.632], [3.621, 8.621, 18.234], [7.463, 3.675, 16.296], [8.736, 1.894, 18.219], [1.936, 5.614, 14.266], [5.867, 4.903, 13.807], [4.525, 2.821, 15.857], [3.825, 0.54, 14.311], [9.26, 6.761, 18.535], [5.619, 10.014, 16.696], [5.081, 2.941, 17.001], [9.326, 4.937, 14.538], [3.456, 1.039, 18.592], [4.698, 6.549, 14.191], [7.153, 3.537, 11.293], [2.784, 6.306, 18.24], [0.505, 0.915, 15.463], [2.178, 5.095, 18.467], [8.118, 6.663, 14.716]]}, "run_times": ["melt and quench of 2 cells with the learned potential PET-MAD, 64 runs (158 atoms): 3,214 to 6,331 s each on 4 vCPUs (AMD EPYC, Intel Xeon).", "r²SCAN relaxation, 126 runs (158 atoms): 135 to 856 s each on 16 vCPUs (AMD EPYC, Intel Xeon).", "HSE06 single point, 4 runs (158 atoms): 378 to 540 s each on 16 vCPUs (AMD EPYC)."]}